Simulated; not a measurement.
{"formula": "TiAl3", "space_group": "I4/mmm", "property": "core-level shift in X-ray photoemission", "of": {"line": "Al 2p", "reference": "aluminium, in space group 225"}, "method": {"name": "r²SCAN without spin–orbit coupling, with a core electron lifted to the Fermi level on one atom in a supercell of 144 atoms, and the valence electrons relaxed (ΔSCF). Our own script subtracts the reference crystal's result", "program": "VASP 6.6.1", "known_error": "In our tests on 43 lines of metals it missed the measured shifts by 0.3 eV on average, and Pd's and Pt's in intermetallics were about 0.6 too high."}, "notes": ["The sites of Al are numbered as the structure lists them, and a value without a site is the mean over its atoms.", "A positive shift is a higher binding energy than the reference's. The initial-state part is from the level's depth in the ground state, and the screening part is positive where the hole is screened less well than in the reference. Satellites, vibrations and surfaces are left out.", "The level's depth is from the crystal's own cell, and the screening part from two runs of the supercell with the same settings, with the hole and without. There the hole's atom is a species of its own, and the others may have softer PAW files.", "The reference was calculated at its measured structure."], "values": {"binding_energy_from_the_fermi_level_eV": 72.13, "binding_energy_shift_eV": -0.57, "initial_state_part_eV": -0.77, "screening_part_eV": 0.2, "binding_energy_from_the_fermi_level_by_site_eV": {"Al1": 72.11, "Al2": 72.04, "Al3": 72.12, "Al4": 72.22, "Al5": 72.15}, "binding_energy_shift_by_site_eV": {"Al1": -0.59, "Al2": -0.66, "Al3": -0.58, "Al4": -0.48, "Al5": -0.55}, "initial_state_part_by_site_eV": {"Al1": -0.79, "Al2": -0.87, "Al3": -0.78, "Al4": -0.67, "Al5": -0.76}, "screening_part_by_site_eV": {"Al1": 0.2, "Al2": 0.21, "Al3": 0.2, "Al4": 0.19, "Al5": 0.21}, "counted_from": "the Fermi level", "reference_counted_from": "the Fermi level"}, "structure": {"cell": {"a": 3.853, "c": 33.607}, "sites": [["Ti", "4e", 0, 0, 0.0583], ["Ti", "4e", 0, 0, 0.3136], ["Al", "4c", 0, 0.5, 0], ["Al", "4d", 0, 0.5, 0.25], ["Al", "4e", 0, 0, 0.1873], ["Al", "4e", 0, 0, 0.4377], ["Al", "8g", 0, 0.5, 0.1236]], "relaxed_in": "r²SCAN", "starting_structure": "a calculated one from the Materials Cloud three-dimensional crystals database, as copied in the data set Massive Atomic Diversity"}, "ground_state": {"method": "r²SCAN", "program": "our DFT code", "energy_above_hull_meV_per_atom": 0, "magnetic_order": "none"}, "run_times": {"this_property": ["VASP, r²SCAN ground state with its core levels, 2 runs: 12 s (1 atom, 23×23×23 k-mesh) and 99 s (16 atoms, 324 k-points) on 16 vCPUs (AMD EPYC).", "VASP, r²SCAN ΔSCF core-level binding energy from a ground state and a core-hole run, 6 runs: from 77 s (27 atoms, 4×4×4 k-mesh) to 49 min (144 atoms, 16 k-points) on 16 vCPUs, summing to 3.2 h.", "Together these used 51 vCPU-hours.", "Its runs, timed or not, include those on its reference."]}}